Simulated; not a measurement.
{"subject": "Diffusion of one B adatom on Ir(110)", "series": ["Adatoms on Ir(110), in which the adatom changes", "B adatoms on metals' fcc (110) faces, in which the substrate's metal changes"], "substrate": "The cell has Ir₈₄ and one adatom, in 10.83 × 11.49 Å at 90°, and is 23.6 Å high. It was cut from the fcc crystal (a = 3.830 Å in PBEsol), with close-packed rows along x, and its lowest 36 atoms are held. The clean slab was relaxed in each semilocal method, also from one random shake, which found nothing lower by over 0.02 eV. No other reconstruction was tried, whatever the real face does.", "method": {"PBEsol": "Plane-wave PAW in the DFT code, with a cutoff of 420 eV (the middle of a smooth one), 3 × 3 k-points centred on Γ, Gaussian smearing of 0.15 eV extrapolated to zero, and a dipole correction. Sites and saddles were run without spin, unless a test of each found a lower magnetic state. Each site and saddle is converged to 0.03 eV/Å on DFT's own forces, and each saddle's DFT curvature along its path is negative or nearly zero, unless a doubt says otherwise. Forces had an SCF tolerance of 1e-6 eV an atom, which is looser than the default. Each energy had the default, and the program's search for lower electronic states. In a magnetic slab that search keeps the order of the slab's moments.", "r²SCAN+rVV10": "Converged in the same way at its own lattice constant (+0.1%), with a cutoff of 570 eV. Its points began at PBEsol's, and it had no search of its own for other sites or paths.", "RPBE": "Converged in the same way at its own lattice constant (+1.5%), with a cutoff of 420 eV. Its points began at PBEsol's, and it had no search of its own for other sites or paths.", "search": "The learned potential PET-MAD-S v1.6.0 and then PET-OMAD-S v1.0.0, corrected to this case's 15 PBEsol points, proposed the structures. From 9 unlike places it found 2 sites and traced 3 paths between sites. Exchange with the surface's atoms isn't covered. Every energy here is DFT's, but which sites a saddle joins, and the stability of each point in other directions, rest on that corrected potential.", "left_out": "The energies have no zero-point or thermal part, and no spin–orbit coupling. The cell is neutral, and the surface has no defects but those named."}, "known_errors": ["Against 87 measured barriers on flat faces, mostly of metals, r²SCAN+rVV10's median error is 26% (0.08 eV), more often too high than too low, which misses our mark of 20%. Between cases that share an adatom or a substrate and differ by over 0.1 eV, it has the right order in 169 of 186 pairs, with a mean error of 47% of the mean difference. The measurements have errors too, and those of different laboratories sometimes differ severalfold. On the 67 that all three have, the median errors are 25% in r²SCAN+rVV10, 26% in PBEsol and 19% in RPBE.", "Against 26 measured adsorption energies of metal atoms, nearly all on metals, r²SCAN+rVV10's median error is 26% (0.53 eV; always guessing the measured median gives 15%), and it binds too strongly in 21. That misses our mark of 10%.", "A harder search from other starts, begun on another potential, was made for 24 random cases of this sort. It changed none of 31 barriers by over 0.03 eV, and 2 more had a value in only one of the searches. Rearranged structures are only met by chance, and it met one over 0.1 eV below the usual search's lowest in 1 of those cases. In one its lowest site was 1.6 eV (20%) higher.", "In 15 random cases on flat metals, two more layers with a finer k-mesh and more vacuum changed barriers by a mean of 0.01 eV (2% of their mean size) and at most 0.03 eV, and adsorption energies by a mean of 0.04 eV (1% or less of their mean size) and at most 0.14 eV. In 1 case the larger cell gave no barrier. In one more the two cells' lowest sites were unlike structures, 2.8 eV apart.", "In 11 random cases on flat metals, a wider cell changed barriers by a mean of 0.01 eV (3% of their mean size) and at most 0.07 eV, and adsorption energies by a mean of 0.04 eV (1% of their mean size) and at most 0.11 eV. In one more the two cells' lowest sites were unlike structures, 1.1 eV apart."], "meanings": "An adsorption energy is from the clean slab and the free atom, and is negative where the atom binds. A barrier for hopping is the highest saddle on the lowest route that was found from the adatom's lowest site to a copy of it, less that site's energy. A structure counts as rearranged, and not as a site, if an atom of the slab has left its place, or if the adatom lies over 2 Å below where it would touch the slab from above (by covalent radii).", "doubts": ["Some of these results are doubtful; see the notes after them."], "energies_eV": {"barrier for hopping, in the easiest direction": {"PBEsol": 0.527, "r²SCAN+rVV10": 0.602, "RPBE": 0.604}, "barrier for hopping, in any other direction": {"PBEsol": 1.097, "r²SCAN+rVV10": 1.029, "RPBE": 0.975}, "adsorption energy": {"PBEsol": -7.559, "r²SCAN+rVV10": -7.243, "RPBE": -6.64}}, "agreement_between_methods": ["The barrier for hopping spans 0.077 eV among these 3 methods, or 13% of their mean size.", "The adsorption energy spans 0.919 eV among these 3 methods, or 13% of their mean size.", "They agree on the sign of each energy that more than one of them gives."], "rates_per_second": {"about": "At 25, 100, 250 and 400 °C, for crossing one copy of that saddle from the site that its barrier counts from, by transition-state theory with no tunnelling or recrossing. Every method takes PBEsol's prefactors, which treat the adatom alone, on a held slab, as a quantum harmonic oscillator. The prefactors haven't been checked against measurements, and an error of 0.1 eV in a barrier changes a rate 49-fold at 25 °C and 5.6-fold at 400 °C.", "hopping, in the easiest direction": {"prefactor": "2.3e13, 2.0e13, 1.8e13, 1.8e13 (from vibrations of 8.0, 13.6 and 22.3 THz at the site, and 7.9 and 18.6 THz across the saddle)", "PBEsol": "2.8e4, 1.6e6, 1.5e8, 2.0e9", "r²SCAN+rVV10": "1.5e3, 1.5e5, 2.9e7, 5.5e8", "RPBE": "1.4e3, 1.4e5, 2.8e7, 5.3e8", "fastest_over_slowest": "20, 11, 5.5, 3.8"}, "hopping, in any other direction": {"prefactor": "7.4e12, 7.3e12, 7.1e12, 7.1e12 (from vibrations of 8.0, 13.6 and 22.3 THz at the site, and 18.1 and 19.1 THz across the saddle)", "PBEsol": "2.1e-6, 1.1e-2, 1.9e2, 4.3e4", "r²SCAN+rVV10": "3.0e-5, 9.2e-2, 8.7e2, 1.4e5", "RPBE": "2.4e-4, 4.9e-1, 2.9e3, 3.6e5", "fastest_over_slowest": "1.2e2, 44, 15, 8.2"}}, "routes_in_PBEsol": {"barrier for hopping, in the easiest direction": "The route runs along the close-packed rows. On the corrected potential the route has 1 move, of 2.7 Å, and advances by (2.7, 0.0) Å.", "barrier for hopping, in any other direction": "The route runs across the close-packed rows. On the corrected potential the route has 2 moves, of 2.5 and 2.5 Å, and advances by (0.0, -3.8) Å."}, "sites_and_saddles_in_PBEsol": {"lowest site": {"place": "a long bridge, in the trough", "nearest_neighbours_A": "2 Ir at 2.00, 2 Ir at 2.22", "height_over_the_clean_slab's_outermost_atom_A": 0.51, "most_displaced_atom_of_the_slab": "Ir, by 0.06 Å", "adatom's_Bader_charge_e": 0.36, "adatom's_Hirshfeld_moment_muB": 0.0, "change_in_the_work_function_eV": 0.06, "atoms_around_the_adatom_A": "B 0.00 0.00 0.00; Ir 0.00 1.95 -0.46; Ir 0.00 -1.95 -0.46; Ir 1.41 0.00 -1.72; Ir -1.41 0.00 -1.72; Ir 2.74 1.95 -0.50; Ir 2.74 -1.95 -0.50; Ir -2.75 -1.95 -0.50; Ir -2.75 1.95 -0.50; Ir 0.00 1.93 -3.11; Ir 0.00 -1.93 -3.11"}, "saddle of the hop in the easiest direction": {"energy_over_the_lowest_site_eV": 0.527, "place": "a hollow of the trough", "nearest_neighbours_A": "1 Ir at 2.04, 1 Ir at 2.31, 1 Ir at 2.32, 1 Ir at 2.33, 1 Ir at 2.34", "height_over_the_clean_slab's_outermost_atom_A": 0.68, "most_displaced_atom_of_the_slab": "Ir, by 0.18 Å", "adatom's_Bader_charge_e": 0.14, "adatom's_Hirshfeld_moment_muB": 0.0, "change_in_the_work_function_eV": 0.1, "adatom's_rough_share_of_the_motion_along_the_path": 0.94, "atoms_around_the_adatom_A": "B 0.00 0.00 0.00; Ir 0.02 0.00 -2.04; Ir -1.31 -1.80 -0.63; Ir -1.31 1.80 -0.63; Ir 1.35 -1.80 -0.63; Ir 1.35 1.80 -0.63; Ir -2.74 0.00 -1.91; Ir 2.77 0.00 -1.91; Ir -1.34 -1.91 -3.29; Ir -1.34 1.92 -3.29; Ir 1.38 -1.91 -3.29; Ir 1.38 1.92 -3.29; Ir 0.02 -3.78 -1.80; Ir 0.02 3.79 -1.80"}, "saddle of the hop in another direction": {"energy_over_the_lowest_site_eV": 1.097, "place": "0.5 Å from a short bridge, on a row", "nearest_neighbours_A": "2 Ir at 1.94", "height_over_the_clean_slab's_outermost_atom_A": 1.23, "most_displaced_atom_of_the_slab": "Ir, by 0.13 Å", "adatom's_Bader_charge_e": 0.5, "adatom's_Hirshfeld_moment_muB": 0.0, "change_in_the_work_function_eV": 0.13, "adatom's_rough_share_of_the_motion_along_the_path": 0.97, "atoms_around_the_adatom_A": "B 0.00 0.00 0.00; Ir 1.46 -0.51 -1.16; Ir -1.46 -0.51 -1.16; Ir 0.00 1.39 -2.39; Ir 0.00 -2.45 -2.42; Ir 1.36 3.32 -1.22; Ir -1.36 3.32 -1.22; Ir 2.72 1.40 -2.42; Ir -2.72 1.40 -2.42; Ir 1.35 -0.53 -3.81; Ir -1.35 -0.53 -3.81"}}, "clean_surface": {"work_function_eV": {"PBEsol": 5.07, "r²SCAN+rVV10": 5.05, "RPBE": 4.83}, "top_layer's_d_band_centre_from_the_Fermi_level_eV": {"PBEsol": {"Ir": -2.09}}, "largest_Hirshfeld_moment_of_an_atom_muB": {"PBEsol": 0.0, "r²SCAN+rVV10": 0.41, "RPBE": 0.0}}, "free_atom": {"moment_muB": {"PBEsol": 1.0, "r²SCAN+rVV10": 1.0, "RPBE": 1.0}}, "notes_on_the_results": {"doubts": ["For the lowest site, saddle of the hop in the easiest direction, saddle of the hop in another direction and clean slab, the program warned in r²SCAN+rVV10 that it couldn't confirm the electronic state as the lowest.", "The clean slab is magnetic in r²SCAN+rVV10 (up to 0.41 μB on an atom), but not in PBEsol and RPBE. That magnetism may be an error of the functional, which its values then carry."]}, "run_times": ["r²SCAN+rVV10 relaxation of a bulk metal in the DFT code (1 atoms): 12 s on 8 vCPUs (AMD EPYC).", "r²SCAN+rVV10 relaxation of a clean slab (84 atoms): 2,723 s on 16 vCPUs (AMD EPYC).", "PBEsol relaxation of a bulk metal in the DFT code (1 atoms): 8 s on 8 vCPUs (AMD EPYC).", "PBEsol relaxation of a clean slab, 2 runs (84 atoms): 101 to 340 s each on 16 vCPUs (AMD EPYC).", "search for sites and paths on the learned potential PET-MAD-S v1.6.0 (85 atoms): 273 s on 8 vCPUs (AMD EPYC).", "PBEsol single points that steer the search in the DFT code, 2 runs (85 atoms): 12 to 17 s each on one H100.", "search for sites and paths on the learned potential PET-OMAD-S v1.0.0, corrected to the DFT points so far, 2 runs (85 atoms): 186 to 280 s each on 8 vCPUs (AMD EPYC, Intel Xeon).", "PBEsol points that settle a minimum, and its search for lower states, in the DFT code (85 atoms): 46 s on one H100.", "PBEsol points that settle a saddle, and its search for lower states, in the DFT code, 2 runs (85 atoms): 39 to 41 s each on one H100.", "PBEsol single point of a clean slab, with the search for lower states, in the DFT code (84 atoms): 331 s on 16 vCPUs (AMD EPYC).", "PBEsol states of a free atom in the DFT code (1 atoms): 43 s on 8 vCPUs (AMD EPYC).", "PBEsol single points for the adatom's vibrations in the DFT code, 3 runs (85 atoms): 20 to 24 s each on one H100.", "r²SCAN+rVV10 single point of a clean slab, with the search for lower states, in the DFT code (84 atoms): 2,561 s on 16 vCPUs (AMD EPYC).", "r²SCAN+rVV10 states of a free atom in the DFT code (1 atoms): 679 s on 8 vCPUs (AMD EPYC).", "r²SCAN+rVV10 points that settle a minimum, and its search for lower states, in the DFT code (85 atoms): 105 s on one H100.", "r²SCAN+rVV10 points that settle a saddle, and its search for lower states, in the DFT code, 2 runs (85 atoms): 101 to 117 s each on one H100.", "RPBE relaxation of a bulk metal in the DFT code (1 atoms): 9 s on 8 vCPUs (AMD EPYC).", "RPBE relaxation of a clean slab, 2 runs (84 atoms): 121 to 388 s each on 16 vCPUs (AMD EPYC).", "RPBE single point of a clean slab, with the search for lower states, in the DFT code (84 atoms): 353 s on 16 vCPUs (AMD EPYC).", "RPBE states of a free atom in the DFT code (1 atoms): 189 s on 8 vCPUs (Intel Xeon).", "RPBE points that settle a minimum, and its search for lower states, in the DFT code (85 atoms): 31 s on one H100.", "RPBE points that settle a saddle, and its search for lower states, in the DFT code, 2 runs (85 atoms): 41 to 49 s each on one H100."]}